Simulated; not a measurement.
{"formula": "Cr3PtN", "space_group": "P-4m2", "property": "surface energy and work function", "of": {"face": "(1 0 1)", "terminations": ["1.5 Cr (out of 2 Cr), with CrPtN at 1.33 Å beneath it as cut", "0.5 Cr (out of 2 Cr), with CrPtN at 1.43 Å beneath it as cut"]}, "method": {"name": "r²SCAN on a slab", "program": "dft", "known_error": "In our r²SCAN tests on four faces of Fe and Ni, work functions were 0.25 to 1.0 eV too low, and Fe's mean surface energy matched measurement; other magnets' are untested."}, "notes": ["The slab was started in the crystal's magnetic order, and no other was tried at the face.", "The surface stress is rough: in our test on one face of a metal, it went from 0.8 to 1.9 N/m with the mesh and the thickness.", "The moments are sizes, for each element's outermost atoms, however deep those lie. Each is within a sphere whose radius is about 0.4 of its atom's shortest bond, so a change in that bond at the face changes the value by that alone.", "The cut shares one plane's atoms unevenly between the two sides, and a face that ends in a whole plane can have very different values.", "The slab's two sides differ, so its energy and stress are their means, and any pair of numbers is in the order of the terminations.", "The slab is bare and stoichiometric. A learned potential (PET-OMat) chose its cut and starting positions, from which r²SCAN relaxed it, with its middle held. A reconstruction may have been missed, and no other thickness was tried.", "The values leave out spin–orbit coupling.", "The remaining notes are on the crystal's structure and ground state.", "A non-collinear magnetic order, of which none was calculated, may be lower.", "r²SCAN can give a metal moments that are too large, or that the real one lacks, and can choose the wrong order.", "r²SCAN puts the magnetic metals Cr, Fe and Co too low in energy beside many of their compounds, so this crystal's energy above the hull may be too high."], "structure": {"cell": {"a": 3.926, "c": 4.015}, "sites": [["Cr", "1a", 0, 0, 0], ["Cr", "2g", 0, 0.5, 0.473], ["Pt", "1b", 0.5, 0.5, 0], ["N", "1d", 0, 0, 0.5]], "relaxed_in": "r²SCAN", "starting_structure": "a calculated one from the Materials Project", "slab": {"atoms": 40, "thickness_A": 11.2, "surface_cell": {"a": 3.93, "b": 11.23, "gamma": 90.0}}}, "values": {"mean_surface_energy_J_per_m2": 2.27, "work_function_eV": [3.83, 3.86], "mean_tensile_surface_stress_averaged_over_directions_N_per_m": 1.5, "outer_atoms_move_out_from_slab_middle_A": [{"Cr": {"least": -0.14, "greatest": 0.0}}, {"Cr": -0.29}], "moment_within_spheres_of_topmost_atoms_μB": [{"Cr": {"least": 2.64, "greatest": 3.09}}, {"Cr": 2.77}], "their_moment_within_spheres_in_the_crystal_μB": [{"Cr": 2.39}, {"Cr": 2.47}]}, "ground_state": {"method": "r²SCAN", "program": "dft", "energy_above_hull_meV_per_atom": 18, "magnetic_order": "antiferromagnetic"}, "notes_on_the_results": {"notes": ["The cut breaks 31.7 Cr–Cr (2.73 to 2.89 Å), 27.2 Cr–Pt (2.73 to 2.89 Å) and 9.1 Cr–N (1.97 to 2.01 Å) bonds per nm², for the two new faces together.", "Another cut of this face gives 2.3 J/m², as the mean of its two sides.", "Another cut of this face gives 2.33 J/m², as the mean of its two sides.", "The remaining notes are on the crystal's structure and ground state.", "The crystal's relaxation began in space group Pm-3m with 5 atoms in the primitive cell, and didn't keep that symmetry."]}, "run_times": {"this_property": ["The learned potential PET-OMat, first guess at the structure, which DFT may not use (10 atoms): 10 s on 4 vCPUs (AMD EPYC).", "The learned potential PET-OMat, screening and relaxations of candidate slabs, 3 runs (at most 96 atoms): from 39 s (1 face) to 2.0 min (12 faces) on 16 vCPUs (AMD EPYC), summing to 3.4 min.", "r²SCAN relaxation in a fixed cell, 5 runs (spin-polarised, cell with vacuum): from 1.7 min (20 atoms, 100 k-points, 6 steps) to 6.5 min (40 atoms, 40 k-points, 10 steps) on 16 vCPUs (Intel Xeon), summing to 19 min.", "r²SCAN single point, 8 runs (spin-polarised): from 28 s (10 atoms, 1,764 k-points) to 4.8 min (40 atoms, 70 k-points, cell with vacuum) on 16 vCPUs (Intel Xeon), summing to 16 min.", "Together these used 10 vCPU-hours.", "These runs were for 5 cuts of its faces together."]}}